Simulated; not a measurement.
{"formula": "Cs3RbMn2Cl8", "space_group": "P-3m1", "property": "refractive index and optical absorption", "method": {"name": "r²SCAN+U+rVV10 by independent particles, moved to HSE06's gap, without excitons, local fields, phonons or spin–orbit coupling", "program": "dft", "known_error": "We have no test on magnets, and in our tests on 54 other crystals with direct gaps over 1.2 eV, it missed the refractive index measured below the gap by 3% on average."}, "notes": ["In a magnet one shift for all transitions is crude, and those within an ion's own shell, which colour many such crystals, are missing.", "The onsets share the error of HSE06's gap. We have no test on such salts of divalent manganese, and in our tests on ten ionic halides without moments, to which it gave 4 to 6 eV, HSE06 was 1.1 to 2.6 eV narrower than the measured band gap.", "The remaining notes are on the crystal's structure and ground state.", "In our tests on five chlorides and bromides, the gap in r²SCAN with a U was up to 1.5 eV too narrow.", "r²SCAN+U+rVV10 can choose the wrong magnetic order, or give one to a crystal that really has none."], "caution": "The crystal's structure or ground state is in some doubt; see the notes after the results.", "values": {"refractive_index_at_long_wavelengths": 1.61, "electronic_permittivity": 2.58, "refractive_index_at_589_nm": 1.63, "refractive_index_at_589_nm_by_polarisation": {"across c": 1.61, "along c": 1.65}, "birefringence_at_long_wavelengths": 0.037, "birefringence_at_589_nm": 0.04, "abbe_number": 44, "onset_of_direct_absorption_at_1_per_μm_eV": 5.51, "onset_above_band_gap_eV": 0.2, "onset_of_direct_absorption_at_10_per_μm_eV": 6.8, "direct_absorption_at_589_nm_per_μm": 0, "efficiency_of_an_ideal_solar_cell_0.5_μm_thick_by_direct_absorption_percent": 0.0}, "structure": {"cell": {"a": 7.574, "c": 9.84}, "sites": [["Cs", "1a", 0, 0, 0], ["Cs", "2d", "1/3", "2/3", 0.3829], ["Rb", "1b", 0, 0, 0.5], ["Mn", "2d", "1/3", "2/3", 0.8165], ["Cl", "2d", "1/3", "2/3", 0.0508], ["Cl", "6i", 0.1723, 0.8277, 0.7076]], "relaxed_in": "r²SCAN+U+rVV10 (U = 1.7 eV on Mn)", "starting_structure": "a calculated one from the Alexandria database"}, "ground_state": {"method": "r²SCAN+U+rVV10", "program": "dft", "energy_above_hull_meV_per_atom": 82, "magnetic_order": "antiferromagnetic", "kind_of_order_is_decided_in_this_method": false}, "notes_on_the_results": {"notes": ["Every transition is moved up by 0.75 eV, which makes the least direct gap 5.31 eV, as in HSE06. That is also its band gap.", "The transition across r²SCAN+U+rVV10's least direct gap, at Γ, is weak: its Kane energy 2|p|²/m is 0.82 eV, as a mean over polarisations (1.2 across c and 0.00 along c). That is summed over the 2 transitions within about 0.03 eV of the lowest. The first transition at that point whose mean Kane energy is 1 eV or more lies 1.57 eV higher.", "Some polarisation reaches 1 per μm at 5.39 eV, and at 5.56 eV all of them do, a spread of 0.17 eV. By axis, it is first reached at 5.39 eV across c and 5.56 eV along c.", "Up to 12 eV, the mean ε₂, smoothed by 0.1 eV, has peaks of 2.2 at 7.1 eV, 3.5 at 9.0 eV and 2.7 at 10.4 eV.", "The remaining notes are on the crystal's structure and ground state.", "The magnetic order is undecided, since the lowest states are too close to rank with confidence.", "The gap depends on the order: in r²SCAN+U+rVV10 and on the same k-points, another state, with a net moment of 10.0 μB per formula unit, has a gap that is 0.06 eV narrower."]}, "run_times": {"this_property": ["HSE06 single point with band energies (14 atoms, 18 k-points, bands at 2 k-points, spin-polarised): 39 s on 16 vCPUs (AMD EPYC).", "r²SCAN+U+rVV10 single point with independent-particle optics (14 atoms, 100 k-points, 155 bands, k·p interpolation between the k-points, spin-polarised): 2.5 min on 16 vCPUs (Intel Xeon).", "r²SCAN+U+rVV10 single point with independent-particle optics (14 atoms, 100 k-points, 1 k-point for the optics, 55 empty bands, spin-polarised): 55 s on 16 vCPUs (Intel Xeon).", "Together these used 65 vCPU-minutes."]}}